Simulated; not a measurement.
{"formula": "HfO2", "space_group": "P2_1/c", "property": "point defect", "of": {"defect": "Zr on Hf's site"}, "method": {"name": "HSE06 supercell at one k-point, with the atoms relaxed from where r²SCAN left them after a search in PBEsol, and corrected for its size, with r²SCAN's changes of energy in a larger supercell of 144 atoms", "program": "VASP 6.6.1, with our DFT code for the band gap and the permittivities, and pydefect 0.10.1 for the correction", "known_error": "This sort of defect wasn't checked systematically, but donors' levels deeper than 0.1 eV were 0.3 eV from measured ones on average, and anion vacancies' 0.5 eV; those tests had no larger supercell and no relaxation in the hybrid."}, "notes": ["Charges from +2 to −2 were calculated, in a supercell of 72 atoms whose images lie 9.5 Å apart. There, at one mean-value k-point, away from Γ, VASP relaxed 45 defect structures with PBEsol, and then, with r²SCAN, the best at each charge that the defect held. A relaxation stops, often at its first step in the second functional, once it is predicted to gain under 4 meV more in the first or 8 meV in the second, and that gain is counted. One that runs out of steps may have up to 50 meV left. The size correction (after Kumagai and Oba) uses a static permittivity of 15 to 20 by axis.", "Where Zr has a partly filled d or f shell, its levels are less sure, since its starting structures and spins are r²SCAN's, and a hybrid too can misplace such a shell.", "An electron that might trap itself beside it wasn't sought. This Zr has no valence electron left to give once the defect's charge is 0, so at +2 the further holes are on the host's atoms, some of which may have formed a new bond. Only the nearest neighbours are listed, so longer bonds may be left out.", "The remaining notes are on the crystal's structure and ground state.", "The gap in r²SCAN is typically 20 to 30% too narrow, by our tests."], "caution": "Some of these results are doubtful; see the notes after them.", "values": {"host_band_gap_eV": 5.72, "stable_charges": null, "transition_levels": [{"charges": "+2/0", "above_valence_band_eV": null, "below_conduction_band_eV": null}, {"charges": "0/-1", "above_valence_band_eV": 5.49, "below_conduction_band_eV": 0.23}]}, "structure": {"cell": {"a": 5.115, "b": 5.181, "c": 5.296, "beta": 99.48}, "sites": [["Hf", "4e", 0.2238, 0.0419, 0.2918], ["O", "4e", 0.0519, 0.7424, 0.5216], ["O", "4e", 0.4302, 0.1667, 0.6556]], "relaxed_in": "r²SCAN", "starting_structure": "a measured one from the Crystallography Open Database"}, "ground_state": {"method": "r²SCAN", "program": "our DFT code", "energy_above_hull_meV_per_atom": 0, "magnetic_order": "none"}, "notes_on_the_results": {"notes": ["VASP then relaxed the perfect cell and five of the defect's structures in HSE06, on the same lattice. The perfect cell's atoms moved by up to 0.01 Å, which gained 0.02 eV, and the defect's structures were given the same moves beforehand. The valence-band top is the perfect cell's highest level, moved by r²SCAN's step from its k-point to the true top. The gap of 5.72 eV is HSE06's by our DFT code on r²SCAN's structure, plus the 0.03 eV by which relaxing widened it at the cell's k-point. These values leave out spin–orbit coupling, which hardly changes the ground state's gap.", "The study in r²SCAN has these doubts. A hole traps itself beside it by 0.39 eV, and in the perfect crystal by 0.40 eV, so the defect hardly binds it, and the energy and levels at a charge of +1 aren't counted. Whether a charge more positive than 0 is stable isn't known, since that turns on an energy that this method can't give. The hybrid started only from its structures, so a level beside a charge of +1 isn't settled here either.", "With r²SCAN, VASP also relaxed the states that are stable or nearly so in a larger supercell, of 144 atoms whose images lie 12.4 Å apart, and corrected them likewise. That changed their energies by +0.08 eV at +2, +0.02 eV at +1, 0.00 eV at 0, −0.03 eV at −1 and −0.06 eV at −2. HSE06 wasn't run in that cell, and its energies at those charges are given the same changes.", "As the Fermi level rises through the gap, the defect's charge seems to go from +2 to 0, then −1. (+2/0) isn't settled, and came out 0.44 eV above the valence-band top and 5.28 eV below the conduction-band bottom. It takes more than one electron at once (negative U), and there the charge +1 lies 0.22 eV higher. (0/−1) lies 5.49 eV above the valence-band top and 0.23 eV below the conduction-band bottom.", "Counting from the valence-band top, the study from r²SCAN's energies, in HSE06's gap of 5.69 eV on r²SCAN's structure, has (+2/+1) unsettled at 0.17 eV; (+1/0) at 0.39 eV; (0/−1) at 5.36 eV; (−1/−2) at 5.61 eV. That study's energy at a charge of +1 isn't plain r²SCAN's, whose self-interaction tends to spread a carrier. The trapped hole's energy is taken from its orbital, as calculated in the same structure without that carrier. Not all of that study's levels are settled.", "At a charge of 0, it has 7 O at 2.05 to 2.27 Å, where Hf had 7 O at 2.04 to 2.25 Å. At a charge of −1, with one unpaired electron and 60% of the atoms' spin on one Zr, it has 7 O at 2.11 to 2.30 Å, where Hf had 7 O at 2.04 to 2.25 Å. At a charge of +2, it has 7 O at 2.05 to 2.26 Å, where Hf had 7 O at 2.04 to 2.25 Å, and one O atom has moved 1.0 Å off its site.", "The defect's own relaxation in HSE06 gained 0.03 eV at +2, 0.02 eV at +1, 0.00 eV at 0, 0.02 eV at −1 and 0.01 eV at −2. With self-interaction taken out, the study in r²SCAN traps a hole 0.39 eV from the valence-band top, at a charge of +1. Methods can differ by half an eV or more on such a carrier, even on one structure.", "The following capture's numbers are only for information, and aren't settled, since one of its two states isn't counted as stable. At a charge of +2 the defect can capture an electron from the conduction-band bottom, which frees 5.06 eV. The atoms then move, by 7.8 amu^½ Å in mass-weighted distance, and give 4.22 eV to phonons, so the emission peaks at 0.85 eV. Of that relaxation, 0.43 eV is the correction for the cell's size, mostly for the ions' polarisation beyond it. The motion and its forces are only those within the cell. By the forces that set off that motion, the phonons' mean energy is 61 meV, and so the Huang–Rhys factor is 69. That makes the band 1.19 eV wide at half its height in the cold, and 1.31 eV at 300 K. The two states' parabolas cross 0.04 eV up, which is the classical barrier to capture without light. Any error in HSE06's gap passes into these energies. This capture is at the level (+2/+1), 0.65 eV above the valence-band top and 5.06 eV below the conduction-band bottom. That isn't among the levels above, since the state at a charge of +1 misses being stable by 0.22 eV where it comes nearest. In that state, with one unpaired electron and 61% of the atoms' spin on one O, it has 7 O at 2.05 to 2.29 Å, where Hf had 7 O at 2.04 to 2.25 Å.", "HSE06 often makes so wide a gap too narrow, by a few tenths of an eV or, in the widest, by over 2 eV, so levels may lie further from one edge or both than is given, and one just inside the true gap may be missed."]}, "run_times": {"this_property": ["Our DFT code, r²SCAN single point (12 atoms, 72 k-points): 15 s on 4 vCPUs (Intel Xeon).", "Our DFT code, HSE06 single point with band energies (12 atoms, 40 k-points, bands at 5 k-points): 63 s on 16 vCPUs (Intel Xeon).", "Our DFT code, r²SCAN single point with band energies (12 atoms, 126 k-points, bands at 4 k-points): 15 s on 4 vCPUs (Intel Xeon).", "Our DFT code, r²SCAN DFPT Γ-point phonons, permittivity and Born charges with their ground state (12 atoms, 72 k-points, further k-points of its own for the field's response): 29 s on 16 vCPUs (Intel Xeon).", "pydefect, finite-size charge corrections, 63 runs: 2 to 6 s each on 4 vCPUs, summing to 2.4 min.", "Its runs, timed or not, include those on the perfect crystal, and the semilocal search for the defect's structures."]}}